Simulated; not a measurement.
{"formula": "Pt3In7", "space_group": "Im-3m", "property": "surface energy and work function", "of": {"face": "(1 1 0)", "termination": "half a plane of In, with Pt at 1.04 Å beneath it as cut"}, "method": {"name": "r²SCAN on a slab", "program": "dft", "known_error": "In our r²SCAN tests, work functions were 0.2 eV too low on average and up to 0.7 (37 faces of 16 crystals), and five elements' mean surface energies within 21% of measurement; compounds' are untested."}, "notes": ["The surface stress is rough: in our test on one face of a metal, it went from 0.8 to 1.9 N/m with the mesh and the thickness.", "The cut leaves half of one plane on each side, and a face that ends in a whole plane can have very different values.", "The slab is bare and stoichiometric. A learned potential (PET-OMat) chose its cut and starting positions, from which r²SCAN relaxed it. A reconstruction may have been missed, and no other thickness was tried.", "The values leave out spin–orbit coupling."], "structure": {"cell": {"a": 9.506}, "sites": [["Pt", "12e", 0.3455, 0, 0], ["In", "12d", 0.25, 0, 0.5], ["In", "16f", 0.1626, 0.1626, 0.1626]], "relaxed_in": "r²SCAN", "starting_structure": "a measured one from the Crystallography Open Database", "slab": {"atoms": 40, "thickness_A": 13.4, "surface_cell": {"a": 8.23, "b": 8.23, "gamma": 109.5}}}, "values": {"surface_energy_J_per_m2": 0.96, "work_function_eV": 4.13, "tensile_surface_stress_averaged_over_directions_N_per_m": 0.0, "outer_atoms_move_out_from_slab_middle_A": {"In": -0.26}}, "ground_state": {"method": "r²SCAN", "program": "dft", "energy_above_hull_meV_per_atom": 11, "magnetic_order": "none"}, "notes_on_the_results": {"notes": ["The cut breaks 12.5 Pt–In (2.79 Å), 9.4 In–In (2.88 to 3.36 Å) and 3.1 Pt–Pt (2.94 Å) bonds per nm², for the two new faces together.", "Another cut of this face gives 0.98 J/m², as the mean of its two sides."]}, "run_times": {"this_property": ["The learned potential PET-OMat, first guess at the structure, which DFT may not use (20 atoms): 15 s on 4 vCPUs (AMD EPYC).", "The learned potential PET-OMat, screening and relaxations of candidate slabs, 3 runs (at most 112 atoms): from 67 s (1 face) to 5.1 min (7 faces) on 16 vCPUs, summing to 8.1 min.", "r²SCAN relaxation in a fixed cell (80 atoms, 9 k-points, cell with vacuum, 5 steps): 32 s on one H100 GPU.", "r²SCAN relaxation in a fixed cell, 5 runs (cell with vacuum): from 2.9 min (40 atoms, 25 k-points, 3 steps) to 26 min (60 atoms, 16 k-points, 8 steps) on 16 vCPUs (AMD EPYC), summing to 64 min.", "r²SCAN single point, 3 runs: from 11 s (40 atoms, 49 k-points, cell with vacuum) to 20 s (20 atoms, 600 k-points) on one H100 GPU, summing to 42 s.", "r²SCAN single point, 6 runs: from 55 s (20 atoms, 490 k-points) to 5.4 min (60 atoms, 36 k-points, cell with vacuum) on 16 vCPUs, summing to 20 min.", "Together these used 25 vCPU-hours and 73 s of an H100.", "These runs were for 6 cuts of its faces together."]}}